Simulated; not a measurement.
{"formula": "CaY2Zr3N6", "space_group": "C2/m", "property": "Bader charges", "method": {"name": "r²SCAN, with Bader's analysis of the density", "program": "our DFT code", "known_error": "In our tests on over 100 crystals, our DFT code's and VASP's mean charges of an element differed by 0.01 e in the median, and by about 0.3 e at most, in perchlorates, where our DFT code's match a calculation with all the electrons."}, "notes": ["A Bader charge is not an oxidation state: in a salt it's usually smaller, and in an alloy it also counts how the atoms share the space.", "Our own script averages the atoms' charges, and gives any maximum of the density on a bond between two like atoms of a non-metal or metalloid to those atoms.", "Electrons between the atoms, as in an electride, count as an atom's unless the density has a maximum there."], "values": {"mean_charges_e": {"Ca": 1.38, "Y": 1.85, "Zr": 2.18, "N": -1.93}, "mean_basin_volumes_Å3": {"Ca": 11.2, "Y": 12.9, "Zr": 11.4, "N": 14.4}}, "structure": {"cell": {"a": 14.596, "b": 3.318, "c": 6.722, "beta": 104.3}, "sites": [["Ca", "2a", 0, 0, 0], ["Y", "4i", 0.3344, 0, 0.6694], ["Zr", "2c", 0, 0, 0.5], ["Zr", "4i", 0.3346, 0, 0.1666], ["N", "4i", 0.1626, 0, 0.5931], ["N", "4i", 0.173, 0, 0.0727], ["N", "4i", 0.4949, 0, 0.2681]], "relaxed_in": "r²SCAN", "starting_structure": "a calculated one from the Alexandria database"}, "ground_state": {"method": "r²SCAN", "program": "our DFT code", "energy_above_hull_meV_per_atom": 0, "magnetic_order": "none"}, "run_times": {"this_property": ["Our DFT code, r²SCAN single point with Bader charges (12 atoms, 600 k-points): 10 s on 16 vCPUs (AMD EPYC)."]}}